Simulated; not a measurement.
{"formula": "Ni2CoMn3(PO4)6", "space_group": "P1", "property": "refractive index and optical absorption", "method": {"name": "r²SCAN+U by independent particles, moved to HSE06's gap, without excitons, local fields, phonons or spin–orbit coupling", "program": "dft", "known_error": "We have no test on magnets, and in our tests on 54 other crystals with direct gaps over 1.2 eV, it missed the refractive index measured below the gap by 3% on average."}, "notes": ["The onsets share the error of HSE06's gap. In our tests on 44 magnetic insulators of 3d metals, HSE06 missed the measured gap, mostly an edge of absorption, by 0.7 eV on average, and was usually too wide.", "Coordinates of k are in the reciprocal axes of the conventional cell.", "The remaining notes are on the crystal's structure and ground state.", "In our tests on oxides, the gap in r²SCAN with a U missed measured ones by 0.5 eV on average, and was about as often too wide as too narrow.", "r²SCAN+U can choose the wrong magnetic order, or give one to a crystal that really has none.", "With a U, an order of the d orbitals can distort a crystal far more than it really does."], "caution": "Some of these results are doubtful; see the notes after them.", "values": {"refractive_index_at_long_wavelengths": 1.98, "electronic_permittivity": 3.9, "refractive_index_at_589_nm": 2.2, "refractive_index_at_589_nm_by_polarisation": {"at 47° from b": 2.08, "at 53° from a": 2.26, "at 9° from c": 2.26}, "birefringence_at_long_wavelengths": 0.045, "birefringence_at_589_nm": 0.183, "abbe_number": null, "onset_of_direct_absorption_at_1_per_μm_eV": 2.16, "onset_above_band_gap_eV": 0.08, "onset_of_direct_absorption_at_10_per_μm_eV": 2.59, "direct_absorption_at_589_nm_per_μm": 0, "efficiency_of_an_ideal_solar_cell_0.5_μm_thick_by_direct_absorption_percent": 17.8}, "structure": {"cell": {"a": 8.248, "b": 8.295, "c": 8.396, "alpha": 60.53, "beta": 61.13, "gamma": 61.46}, "sites": [["Ni", "1a", 0, 0, 0], ["Ni", "1a", 0.4972, 0.4987, 0.5013], ["Co", "1a", 0.3549, 0.3556, 0.3614], ["Mn", "1a", 0.1351, 0.1434, 0.1457], ["Mn", "1a", 0.6388, 0.6434, 0.6418], ["Mn", "1a", 0.8564, 0.8579, 0.8614], ["P", "1a", 0.0392, 0.7524, 0.4655], ["P", "1a", 0.2487, 0.5429, 0.9585], ["P", "1a", 0.4591, 0.037, 0.7494], ["P", "1a", 0.5432, 0.9554, 0.2499], ["P", "1a", 0.7459, 0.4609, 0.0402], ["P", "1a", 0.9498, 0.2523, 0.5506], ["O", "1a", 0.0463, 0.9198, 0.2663], ["O", "1a", 0.0835, 0.7445, 0.9386], ["O", "1a", 0.1127, 0.3133, 0.5181], ["O", "1a", 0.1899, 0.379, 0.991], ["O", "1a", 0.2387, 0.5942, 0.4495], ["O", "1a", 0.2603, 0.0426, 0.9065], ["O", "1a", 0.308, 0.5128, 0.1166], ["O", "1a", 0.3823, 0.9846, 0.1919], ["O", "1a", 0.4096, 0.5656, 0.7554], ["O", "1a", 0.4504, 0.2386, 0.5897], ["O", "1a", 0.507, 0.8826, 0.6703], ["O", "1a", 0.5142, 0.1156, 0.3067], ["O", "1a", 0.5631, 0.7515, 0.4158], ["O", "1a", 0.5862, 0.4483, 0.2389], ["O", "1a", 0.6175, 0.9915, 0.8251], ["O", "1a", 0.6736, 0.5088, 0.881], ["O", "1a", 0.7465, 0.934, 0.0865], ["O", "1a", 0.747, 0.4147, 0.5741], ["O", "1a", 0.8219, 0.6175, 0.9994], ["O", "1a", 0.8807, 0.68, 0.5035], ["O", "1a", 0.9071, 0.2617, 0.0492], ["O", "1a", 0.9344, 0.0852, 0.7518], ["O", "1a", 0.9766, 0.1964, 0.3937], ["O", "1a", 0.9955, 0.8205, 0.625]], "relaxed_in": "r²SCAN+U (U = 2.4 eV on Ni, 2.3 eV on Co and 1.7 eV on Mn)", "starting_structure": "a calculated one from the Materials Project"}, "ground_state": {"method": "r²SCAN+U", "program": "dft", "energy_above_hull_meV_per_atom": 40, "magnetic_order": "ferrimagnetic", "kind_of_order_is_decided_in_this_method": false}, "notes_on_the_results": {"notes": ["Every transition is moved up by 1.33 eV, which makes the least direct gap 2.14 eV, as in HSE06. The band gap in HSE06 is 2.08 eV, and without phonons nothing is absorbed between the two.", "The transition across r²SCAN+U's least direct gap, at a point near k = (−0.05, 0.29, 0.24), is forbidden or nearly so: its Kane energy 2|p|²/m is under 0.01 eV. No transition at that point up to 3.0 eV higher has a mean Kane energy of 1 eV.", "Some polarisation reaches 1 per μm at 2.15 eV, and at 2.42 eV all of them do, a spread of 0.27 eV. The first polarisation lies at 36° from c and the last at 44° from a, 88° apart.", "Up to 9 eV, the mean ε₂, smoothed by 0.1 eV, has peaks of 1.8 at 2.6 eV, 2.8 at 3.8 eV and 3.1 at 4.9 eV.", "The mean index rises by 0.1932 from 656 to 486 nm, for an Abbe number of 6.3, which doesn't count, since the crystal absorbs at or near those wavelengths.", "Sunlight (AM1.5G) offers 12.9 mA/cm² above the band gap of 2.08 eV, of which a film 500 nm thick on a mirror, with no reflection at its front, absorbs 10.9 by direct transitions. With only the radiative loss of a perfect absorber with that gap, a film's efficiency would be 17.8%. That is as uncertain as the absorption near the edge.", "The shift exceeds the gap that it corrects, so the strength of the absorption near the edge is uncertain. Where that absorption is strong, the index is uncertain too, even at long wavelengths. In a magnet one shift for all transitions is crude, and those within an ion's own shell, which colour many such crystals, are missing.", "The remaining notes are on the crystal's structure and ground state.", "The crystal's relaxation began in space group R3 with 36 atoms in the primitive cell, and didn't keep that symmetry."]}, "run_times": {"this_property": ["HSE06 single point with band energies (36 atoms, 3×3×3 k-mesh, bands at 10 k-points, spin-polarised): 4.4 min on 16 vCPUs (AMD EPYC).", "r²SCAN+U single point with independent-particle optics (36 atoms, 144 k-points, 36-point k-mesh for the optics, 262 bands, k·p interpolation between the k-points, spin-polarised): 5.5 min on 16 vCPUs (AMD EPYC).", "r²SCAN+U single point with independent-particle optics (36 atoms, 144 k-points, 1 k-point for the optics, 75 empty bands, spin-polarised): 9.2 min on 16 vCPUs (AMD EPYC).", "Together these used 5.1 vCPU-hours."]}}